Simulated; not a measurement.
{"material": "amorphous Sn₅₄Al₂₇Ga₁₀In₉ oxide", "family": "amorphous oxide semiconductors", "design": {"base": "Sn", "second": "Ga", "second_percent": 10, "third": "In", "third_percent": 9, "fourth": "Al", "fourth_percent": 27}, "nominal_atomic_percent": {"Al": 9.75, "Ga": 3.61, "In": 3.25, "O": 63.9, "Sn": 19.49}, "method": "One cell of this glass, which learned potentials quenched from the melt and DFT then relaxed. One cell's values scatter about the glass's. Springs kept the hot anions from pairing. So fast a quench leaves more disorder than a real glass has, and the composition may really crystallise or unmix. VASP then calculated the cells in r²SCAN+rVV10 at one k-point, without spin. A cell counts as relaxed if no force is over 0.15 eV/Å. A learned potential proposes how the ions follow a strain or a field, and directions in which it slides are pinned. That can leave one cell's modulus a fifth too high. The moduli are Voigt's averages, an upper bound. Neighbours are counted within 1.32 times the cation's usual distance to its three nearest anions, and their means are over the cations. The mean bond length averages each kind of bond's median. The formation energy is from the elements' crystals and molecules, whose runs had their own cutoff and k-meshes, with no correction. The electrons' responses are plain r²SCAN's. The spectrum is of independent electrons on a finer mesh, with the empty bands raised by HSE06's shift. Tauc's line is fitted where α is 30,000 to 200,000 per cm, and no gap is given where it ends well below the cells' lowest transitions. The index is at 633 nm, from ε∞ in a finite field, with that spectrum's dispersion.", "check_against_measurements": {"summary": "Against measurements on dense films and bulk glasses of oxides and oxynitrides, this method's mean error, and its root-mean-square error in a change, were: density 1% low and 5% (45 cases); Young's modulus 18% low and 21% (29 cases); index 1% high and 3% (34 cases); dielectric constant κ 3% low and 37% (76 cases); Tauc gap 13% low and 23% (31 cases, and 1 with no value). Over amorphous materials of all sorts, they were 1% high and 2% for 50 bond lengths, and 1% high and 13% for 53 coordination numbers. No formation energy or thermal conductivity was compared.", "properties": {"density": {"bar": "met", "least_change_taken_as_resolved": "12%"}, "Young's modulus": {"bar": "missed, with an error in a change of 21% (23% among films), against a bar of 11% and 64% for predicting no change", "least_change_taken_as_resolved": "26%"}, "refractive index": {"bar": "missed, with an error in a change of 4.1% among films, against a bar of 3.5% and 19% for predicting no change", "least_change_taken_as_resolved": "7%"}, "dielectric constant κ": {"bar": "missed, with an error in a change of 37% (45% among films), against a bar of 15% and 90% for predicting no change", "least_change_taken_as_resolved": "57%"}, "mean bond length": {"bar": "missed, with an error in a change of 2.7% among films, against a bar of 2% and 22% for predicting no change", "least_change_taken_as_resolved": "4%"}, "mean coordination number": {"bar": "missed, with an error in a change of 13% (15% among films), against a bar of 10% and 69% for predicting no change", "least_change_taken_as_resolved": "17%"}}}, "atoms_in_the_cell": {"Al": 10, "Ga": 4, "In": 4, "O": 65, "Sn": 19}, "density_g_per_cm3": 5.838, "youngs_modulus_gpa": 144.61, "mean_coordination": 5.568, "mean_bond_length_angstrom": 2.011, "formation_energy_ev_per_atom": -2.143, "bulk_modulus_gpa": 125.578, "shear_modulus_gpa": 55.276, "failures": [], "structure_from_the_learned_potential": {"cubic_cell_side_angstrom": 10.741, "positions_angstrom": {"Al": [[3.206, 5.703, 5.794], [1.943, 3.129, 2.345], [2.743, 0.044, 1.166], [9.364, 2.69, 8.478], [7.544, 2.165, 3.512], [8.519, 10.314, 2.062], [0.871, 0.005, 3.32], [7.636, 7.803, 1.317], [7.455, 0.428, 9.755], [3.352, 0.713, 6.76]], "Ga": [[7.706, 4.77, 2.241], [5.497, 10.461, 1.33], [2.853, 3.872, 7.948], [9.083, 5.788, 9.964]], "In": [[3.961, 8.571, 7.199], [1.016, 0.506, 8.874], [10.635, 5.722, 7.458], [0.163, 7.987, 0.809]], "O": [[2.057, 1.945, 7.525], [7.596, 6.649, 2.65], [10.42, 4.458, 5.808], [4.186, 5.13, 7.262], [2.442, 6.007, 4.117], [2.963, 1.533, 5.246], [5.885, 3.067, 9.918], [2.148, 7.353, 0.158], [0.134, 9.594, 10.113], [7.522, 0.413, 3.295], [10.159, 2.142, 6.994], [9.159, 8.672, 2.454], [0.73, 3.026, 1.089], [2.631, 0.646, 10.237], [10.285, 1.86, 9.715], [10.155, 0.442, 2.346], [0.32, 7.727, 7.793], [2.209, 4.233, 6.161], [9.37, 4.443, 8.599], [10.285, 10.271, 7.556], [3.969, 9.494, 0.968], [4.832, 10.384, 3.296], [6.252, 7.263, 0.14], [4.631, 1.615, 7.808], [4.35, 1.291, 1.411], [0.415, 0.849, 4.894], [3.604, 3.322, 3.233], [0.668, 6.956, 2.561], [0.027, 5.907, 10.696], [1.562, 9.553, 1.924], [5.866, 7.628, 6.944], [4.669, 10.265, 6.156], [5.778, 0.361, 10.238], [5.849, 1.675, 4.794], [7.427, 0.231, 6.339], [0.978, 3.467, 3.809], [7.868, 6.071, 5.639], [7.695, 9.55, 8.975], [2.148, 1.158, 2.594], [4.06, 5.773, 10.311], [7.003, 3.867, 3.79], [8.465, 0.51, 0.456], [6.474, 5.716, 8.655], [3.073, 3.389, 9.73], [2.507, 4.751, 1.667], [7.876, 4.97, 0.324], [2.271, 10.021, 7.266], [8.62, 7.064, 8.414], [4.7, 8.484, 9.137], [6.913, 8.49, 4.559], [7.013, 3.763, 6.614], [4.794, 5.629, 4.863], [8.337, 2.805, 1.987], [5.721, 4.772, 1.718], [9.348, 5.003, 3.416], [7.813, 1.716, 8.515], [9.691, 9.348, 5.229], [2.577, 7.355, 6.28], [1.569, 5.096, 8.574], [8.691, 2.202, 4.877], [1.694, 9.329, 4.372], [6.98, 9.434, 1.48], [4.047, 7.208, 2.316], [10.521, 7.001, 5.127], [8.913, 7.696, 0.047]], "Sn": [[5.903, 4.938, 10.433], [0.461, 5.436, 3.929], [1.972, 5.272, 10.538], [6.416, 1.9, 6.946], [4.1, 1.482, 3.623], [9.601, 8.785, 8.841], [6.051, 5.63, 6.586], [0.827, 8.706, 6.117], [2.328, 7.933, 3.042], [9.421, 0.523, 5.924], [6.627, 7.76, 8.839], [1.115, 2.605, 5.7], [4.216, 5.223, 2.918], [8.497, 4.218, 5.145], [4.124, 7.687, 0.178], [8.645, 7.637, 4.239], [9.854, 1.957, 0.98], [6.23, 10.258, 4.777], [4.352, 1.844, 10.029]]}}, "structure_relaxed_by_dft": {"cubic_cell_side_angstrom": 10.697, "positions_angstrom": {"Al": [[3.203, 5.684, 5.775], [1.941, 3.113, 2.33], [2.713, 0.039, 1.161], [9.319, 2.682, 8.434], [7.458, 2.149, 3.518], [8.481, 10.269, 2.048], [0.861, 0.002, 3.305], [7.6, 7.758, 1.307], [7.414, 0.43, 9.708], [3.331, 0.719, 6.741]], "Ga": [[7.669, 4.734, 2.227], [5.477, 10.416, 1.341], [2.852, 3.85, 7.915], [9.042, 5.764, 9.906]], "In": [[3.942, 8.539, 7.188], [1.01, 0.507, 8.837], [10.6, 5.71, 7.413], [0.152, 7.959, 0.816]], "O": [[2.049, 1.948, 7.506], [7.555, 6.611, 2.638], [10.389, 4.421, 5.781], [4.185, 5.106, 7.241], [2.452, 5.987, 4.099], [2.944, 1.524, 5.226], [5.883, 3.042, 9.862], [2.138, 7.329, 0.177], [0.139, 9.567, 10.078], [7.47, 0.394, 3.283], [10.115, 2.125, 6.96], [9.127, 8.625, 2.429], [0.728, 3.018, 1.075], [2.616, 0.653, 10.2], [10.236, 1.86, 9.676], [10.101, 0.452, 2.344], [0.344, 7.709, 7.778], [2.214, 4.217, 6.118], [9.329, 4.43, 8.542], [10.23, 10.23, 7.514], [3.941, 9.458, 0.971], [4.774, 10.309, 3.297], [6.224, 7.227, 0.14], [4.601, 1.632, 7.77], [4.357, 1.308, 1.424], [0.414, 0.835, 4.873], [3.591, 3.313, 3.233], [0.672, 6.935, 2.564], [0.026, 5.873, 10.664], [1.535, 9.52, 1.917], [5.848, 7.62, 6.909], [4.647, 10.23, 6.142], [5.738, 0.349, 10.186], [5.828, 1.677, 4.76], [7.382, 0.205, 6.312], [0.97, 3.437, 3.783], [7.855, 6.057, 5.62], [7.662, 9.522, 8.927], [2.139, 1.156, 2.578], [4.042, 5.75, 10.252], [6.953, 3.866, 3.799], [8.418, 0.511, 0.451], [6.468, 5.701, 8.612], [3.07, 3.384, 9.717], [2.501, 4.74, 1.67], [7.848, 4.924, 0.311], [2.256, 9.989, 7.247], [8.593, 7.046, 8.338], [4.683, 8.473, 9.111], [6.877, 8.429, 4.523], [6.986, 3.75, 6.599], [4.795, 5.622, 4.85], [8.266, 2.786, 1.994], [5.69, 4.721, 1.695], [9.316, 4.979, 3.395], [7.781, 1.699, 8.466], [9.648, 9.298, 5.186], [2.576, 7.331, 6.249], [1.57, 5.091, 8.527], [8.625, 2.176, 4.868], [1.705, 9.297, 4.356], [6.953, 9.384, 1.462], [4.063, 7.185, 2.31], [10.503, 6.962, 5.125], [8.866, 7.656, 0.026]], "Sn": [[5.878, 4.911, 10.377], [0.475, 5.406, 3.91], [1.964, 5.246, 10.496], [6.387, 1.887, 6.908], [4.079, 1.473, 3.61], [9.569, 8.756, 8.8], [6.041, 5.62, 6.557], [0.831, 8.672, 6.092], [2.342, 7.906, 3.025], [9.369, 0.51, 5.889], [6.607, 7.742, 8.802], [1.104, 2.596, 5.678], [4.219, 5.203, 2.918], [8.468, 4.198, 5.128], [4.112, 7.655, 0.178], [8.616, 7.59, 4.221], [9.795, 1.966, 0.979], [6.187, 10.186, 4.76], [4.337, 1.84, 9.999]]}}, "run_times": ["melt and quench on the learned potential PET-MAD-S 1.6 (with VASP's single points, to correct its pressure), 6 runs (97 to 102 atoms): 2,206 to 5,444 s each on 16 vCPUs (AMD EPYC, Intel Xeon).", "r²SCAN+rVV10 relaxation in VASP, 6 runs (97 to 102 atoms): 469 to 2,651 s each on 16 vCPUs (AMD EPYC, Intel Xeon).", "r²SCAN response to a field in VASP, 4 runs (97 atoms): 938 to 3,164 s each on 16 vCPUs (AMD EPYC, Intel Xeon).", "r²SCAN+rVV10 force constants in VASP, 4 runs (97 atoms): 957 to 1,698 s each on 16 vCPUs (AMD EPYC).", "r²SCAN+rVV10 elastic constants in VASP, 6 runs (97 to 102 atoms): 1,362 to 3,019 s each on 16 vCPUs (AMD EPYC, Intel Xeon).", "HSE06 levels in VASP, 4 runs (97 atoms): 129 to 151 s each on 16 vCPUs (AMD EPYC, Intel Xeon).", "r²SCAN optical spectrum in VASP, 4 runs (97 atoms): 951 to 2,499 s each on 16 vCPUs (AMD EPYC)."]}